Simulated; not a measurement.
{"formula": "K2NaAs", "space_group": "P6_3/mmc", "property": "effective masses", "method": {"name": "r²SCAN+rVV10 without spin–orbit coupling or phonons, as the bare bands' conductivity masses, averaged over each edge's carriers at 300 K", "program": "The DFT code and BoltzTraP2 26.3.1", "known_error": "In our tests against HSE06 with spin–orbit coupling, r²SCAN's mean masses were 8% off for the electrons of 12 semiconductors and 13% off for the holes of nine, which were mostly too light."}, "notes": ["A carrier's mass is the harmonic mean over directions.", "The distance to the next band is the least at one k-point, among the states within 0.1 eV of the edge.", "Spin–orbit coupling splits a degenerate valence top, and can make the holes' density-of-states mass lighter."], "caution": "The crystal's structure or ground state is in some doubt; see the notes after the results.", "structure": {"cell": {"a": 5.297, "c": 10.421}, "sites": [["K", "4f", "1/3", "2/3", 0.5852], ["Na", "2b", 0, 0, 0.25], ["As", "2c", "1/3", "2/3", 0.25]], "relaxed_in": "r²SCAN+rVV10", "starting_structure": "a calculated one from the Materials Project"}, "values": {"electron_mass_mₑ": 0.16, "electron_masses_by_direction_mₑ": {"in the ab plane": 0.16, "along c": 0.18}, "electron_density_of_states_mass_mₑ": 0.15, "effective_density_of_conduction_states_at_300_K_per_cm3": 1.5e+18, "conduction_bottom_at": "Γ", "distance_to_the_next_conduction_band_eV": 2.1, "hole_mass_mₑ": 2.5, "hole_masses_by_direction_mₑ": {"in the ab plane": 2.0, "along c": 4.1}, "hole_density_of_states_mass_mₑ": 3.9, "effective_density_of_valence_states_at_300_K_per_cm3": 1.9e+20, "valence_top_at": "Γ", "distance_to_the_next_valence_band_eV": 0.0}, "ground_state": {"method": "r²SCAN+rVV10", "program": "dft", "energy_above_hull_meV_per_atom": 0, "magnetic_order": "none"}, "notes_on_the_results": {"notes": ["Two bands meet at the valence top, to within 5 meV.", "The remaining notes are on the crystal's structure and ground state.", "At its size, the gap in r²SCAN+rVV10 is typically 20 to 40% too narrow, by our tests, and can be under half the real one."]}, "run_times": {"this_property": ["r²SCAN+rVV10 single point with band energies, 2 runs (8 atoms, 108 k-points): 9 s (bands at 23 k-points) and 11 s (bands at 30 k-points) on 4 vCPUs (Intel Xeon).", "r²SCAN+rVV10 single point with band energies, 4 runs (8 atoms, 108 k-points): from 6 s (bands at 141 k-points) to 13 s (bands at 124 k-points) on 16 vCPUs, summing to 38 s.", "BoltzTraP2, band interpolation and Boltzmann transport (8 atoms, 6 bands, 294 irreducible k-points): 13 s on 4 vCPUs (AMD EPYC).", "Together these used 12 vCPU-minutes."]}}